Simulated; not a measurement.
{"material": "amorphous Al₆₂Y₃₈ oxynitride with 25% N", "family": "amorphous high-κ oxides", "design": {"base": "Al", "second": "Y", "second_percent": 38, "third": null, "third_percent": 0, "fourth": null, "fourth_percent": 0, "nitrogen": 25}, "nominal_atomic_percent": {"Al": 26.57, "N": 14.29, "O": 42.86, "Y": 16.29}, "method": "The learned potential PET-MAD-S 1.6 cooled 6 melts of about 98 atoms (starting temperature 3600 to 4000 K) at 79 to 87 K/ps, with its pressure corrected to DFT's, to 45% of their starting temperature, and then to 300 K in a few ps. r²SCAN+rVV10 then relaxed each glass's atoms and volume at 0 K. Springs kept the hot anions from pairing. So fast a quench leaves more disorder than a real glass has, and the composition may really crystallise or unmix. VASP then calculated the cells in r²SCAN+rVV10 at one k-point, without spin. A cell counts as relaxed if no force is over 0.15 eV/Å. A learned potential proposes how the ions follow a strain or a field, and directions in which it slides are pinned. That can leave one cell's modulus a fifth too high. The moduli are Voigt's averages, an upper bound. Neighbours are counted within 1.32 times the cation's usual distance to its three nearest anions, and their means are over the cations. The mean bond length averages each kind of bond's median. The formation energy is from the elements' crystals and molecules, whose runs had their own cutoff and k-meshes, with no correction. The electrons' responses are plain r²SCAN's. The spectrum is of independent electrons on a finer mesh, with the empty bands raised by HSE06's shift. Tauc's line is fitted where α is 30,000 to 200,000 per cm, and no gap is given where it ends well below the cells' lowest transitions. The index is at 633 nm, from ε∞ in a finite field, with that spectrum's dispersion.", "check_against_measurements": {"summary": "Against measurements on dense films and bulk glasses of oxides and oxynitrides, this method's mean error, and its root-mean-square error in a change, were: density 1% low and 5% (45 cases); Young's modulus 18% low and 21% (29 cases); index 1% high and 3% (34 cases); dielectric constant κ 3% low and 37% (76 cases); Tauc gap 13% low and 23% (31 cases, and 1 with no value). Over amorphous materials of all sorts, they were 1% high and 2% for 50 bond lengths, and 1% high and 13% for 53 coordination numbers. No formation energy or thermal conductivity was compared.", "properties": {"density": {"bar": "met", "least_change_taken_as_resolved": "12%"}, "Young's modulus": {"bar": "missed, with an error in a change of 21% (23% among films), against a bar of 11% and 64% for predicting no change", "least_change_taken_as_resolved": "26%"}, "refractive index": {"bar": "missed, with an error in a change of 4.1% among films, against a bar of 3.5% and 19% for predicting no change", "least_change_taken_as_resolved": "7%"}, "dielectric constant κ": {"bar": "missed, with an error in a change of 37% (45% among films), against a bar of 15% and 90% for predicting no change", "least_change_taken_as_resolved": "57%"}, "Tauc gap": {"bar": "missed, with an error in a change of 23%, against a bar of 9% and 39% for predicting no change", "least_change_taken_as_resolved": "26%"}, "mean bond length": {"bar": "missed, with an error in a change of 2.7% among films, against a bar of 2% and 22% for predicting no change", "least_change_taken_as_resolved": "4%"}, "mean coordination number": {"bar": "missed, with an error in a change of 13% (15% among films), against a bar of 10% and 69% for predicting no change", "least_change_taken_as_resolved": "17%"}}}, "density_g_per_cm3": {"mean": 4.01, "standard_error": 0.024, "cells": 6}, "youngs_modulus_gpa": {"mean": 137.384, "standard_error": 3.983, "cells": 6}, "refractive_index": {"mean": 1.939, "standard_error": 0.008, "cells": 4}, "static_dielectric_constant": {"mean": 13.259, "standard_error": 0.805, "cells": 4}, "tauc_gap_ev": {"mean": 4.339, "standard_error": 0.064, "cells": 4}, "mean_coordination": {"mean": 4.96, "standard_error": 0.051, "cells": 6}, "mean_bond_length_angstrom": {"mean": 2.066, "standard_error": 0.003, "cells": 6}, "formation_energy_ev_per_atom": {"mean": -2.935, "standard_error": 0.008, "cells": 6}, "reuss_lower_bound_on_youngs_modulus_gpa": 130.201, "neighbours": {"Al": {"N": {"number": 1.41, "median_distance_angstrom": 1.861}, "O": {"number": 2.724, "median_distance_angstrom": 1.794}}, "N": {"Al": {"number": 2.619, "median_distance_angstrom": 1.861}, "Y": {"number": 1.607, "median_distance_angstrom": 2.38}}, "O": {"Al": {"number": 1.687, "median_distance_angstrom": 1.794}, "Y": {"number": 1.865, "median_distance_angstrom": 2.319}}, "Y": {"N": {"number": 1.406, "median_distance_angstrom": 2.38}, "O": {"number": 4.896, "median_distance_angstrom": 2.319}}}, "spectrum": {"note": "Near and below the gap it includes the defect states that so fast a quench leaves.", "photon_energy_ev": [3.3, 3.8, 4.3, 4.8, 5.3, 5.8, 6.3, 6.8, 7.3], "epsilon_2": [0.0, 0.011, 0.05, 0.167, 0.525, 1.0, 1.567, 2.212, 2.788]}, "notes_on_the_results": {"remarks": ["HSE06's highest filled and lowest empty levels at Γ, which may be a defect's, lie 4.04, 3.85, 3.76, 3.86 eV apart in the cells. It puts the six levels on each side of the gap 0.93 eV further apart, on average, than r²SCAN does.", "Tauc's line is fitted to the cells' mean r²SCAN spectrum of independent electrons, raised by that much, where α is 30,000 to 200,000 cm⁻¹. α first reaches 10,000 cm⁻¹ at 4.55 eV and 100,000 cm⁻¹ at 5.65 eV.", "The cells' own indices are 1.956, 1.943, 1.938, 1.919, and those cells' mean density is 4.031 g/cm³."]}, "run_times": ["melt and quench on the learned potential PET-MAD-S 1.6 (with VASP's single points, to correct its pressure), 6 runs (98 atoms): 4,514 to 5,717 s each on 4 vCPUs (AMD EPYC).", "r²SCAN+rVV10 relaxation in VASP, 6 runs (98 atoms): 278 to 652 s each on 16 vCPUs (AMD EPYC).", "r²SCAN response to a field in VASP, 4 runs (98 atoms): 644 to 2,643 s each on 16 vCPUs (AMD EPYC, Intel Xeon).", "r²SCAN+rVV10 force constants in VASP, 4 runs (98 atoms): 417 to 666 s each on 16 vCPUs (AMD EPYC, Intel Xeon).", "r²SCAN+rVV10 elastic constants in VASP, 6 runs (98 atoms): 696 to 987 s each on 16 vCPUs (AMD EPYC).", "HSE06 levels in VASP, 4 runs (98 atoms): 194 to 229 s each on 16 vCPUs (AMD EPYC).", "r²SCAN optical spectrum in VASP, 4 runs (98 atoms): 600 to 851 s each on 16 vCPUs (AMD EPYC, Intel Xeon)."]}